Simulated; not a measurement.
{"series": "Ions by the loss of X from TaClX, in the gas", "what_changes": "the ligand X", "about": "These values are gathered from the members' own records, and the series may have further members that aren't given here. A pair of members is compared in the methods that have both. The methods disagree on it if two put it in opposite orders, each by more than any stated margin, and it's otherwise too close to tell if one is within that margin. Signs are counted likewise. A percentage is null where the mean size is within the margin. Agreement between methods doesn't show that they're right.", "quantities": [{"quantity": "the threshold at 0 K of dissociative attachment, with the electron on what is lost, in eV", "methods_and_checks": ["A threshold is the least energy that an electron has to bring for the parts at rest, with no barrier or resonance calculated, and a negative one means that the step gives out energy. Single points in PySCF, in a triple-zeta basis with diffuse functions (quadruple zeta for CCSD(T)), on ωB97X-D3(BJ) structures, with a shared spin–orbit shift and, unless the value is vertical, zero-point energy. A member may never have been made. Each ion has the lowest form that any start reached. Other isomers weren't searched for, and may lie lower. Thresholds of attachment aren't checked against measurements."], "members": [{"member": "e⁻ + TaHCl → TaCl + H⁻ (X = H)", "note": "The methods disagree on the spin of TaCl: the quintet is lower in PBE0-D3(BJ) and r²SCAN-D4, by up to 0.22 eV. The relaxed TaCl is taken as the triplet in every method. The spin–orbit shift, which is only rough for a transition metal's ions, is 0.36 eV for this value. Its own record has more doubts.", "ωB97M-V": 2.01, "PBE0-D3(BJ)": 2.43, "r²SCAN-D4": 2.48, "B2GP-PLYP-D3(BJ)": 2.33, "CCSD(T)": 2.06}, {"member": "e⁻ + TaMeCl → TaCl + CH3⁻ (X = Me)", "note": "The methods disagree on the spin of TaMeCl: the doublet is lower in ωB97M-V, by up to 0.07 eV. The relaxed TaMeCl is taken as the quartet in every method. The methods disagree on the spin of TaCl: the quintet is lower in PBE0-D3(BJ) and r²SCAN-D4, by up to 0.22 eV. The relaxed TaCl is taken as the triplet in every method. Its own record has more doubts.", "ωB97M-V": 2.82, "PBE0-D3(BJ)": 3.27, "r²SCAN-D4": 3.32, "B2GP-PLYP-D3(BJ)": 3.06, "CCSD(T)": 2.82}, {"member": "e⁻ + TaEtCl → TaCl + C2H5⁻ (X = Et)", "note": "TaEtCl has 2 further Ta–H contacts at a bonding distance (2.09 Å). The methods disagree on the spin of TaEtCl: the quartet is lower in PBE0-D3(BJ), by up to 0.05 eV. The relaxed TaEtCl is taken as the doublet in every method. The methods disagree on the spin of TaCl: the quintet is lower in PBE0-D3(BJ) and r²SCAN-D4, by up to 0.22 eV. The relaxed TaCl is taken as the triplet in every method. Its own record has more doubts.", "ωB97M-V": 3.41, "PBE0-D3(BJ)": 3.64, "r²SCAN-D4": 3.78, "B2GP-PLYP-D3(BJ)": 3.61, "CCSD(T)": 3.36}, {"member": "e⁻ + TaFCl → TaCl + F⁻ (X = F)", "note": "The methods disagree on the spin of TaCl: the quintet is lower in PBE0-D3(BJ) and r²SCAN-D4, by up to 0.22 eV. The relaxed TaCl is taken as the triplet in every method. The spin–orbit shift, which is only rough for a transition metal's ions, is 0.40 eV for this value. Its own record has more doubts.", "ωB97M-V": 3.11, "PBE0-D3(BJ)": 3.5, "r²SCAN-D4": 3.7, "B2GP-PLYP-D3(BJ)": 3.31, "CCSD(T)": 3.23}, {"member": "e⁻ + TaCl2 → TaCl + Cl⁻ (X = Cl)", "note": "The methods disagree on the spin of TaCl2: the doublet is lower in ωB97M-V, by up to 0.03 eV. The relaxed TaCl2 is taken as the quartet in every method. The methods disagree on the spin of TaCl: the quintet is lower in PBE0-D3(BJ) and r²SCAN-D4, by up to 0.22 eV. The relaxed TaCl is taken as the triplet in every method. Its own record has more doubts.", "ωB97M-V": 1.33, "PBE0-D3(BJ)": 1.76, "r²SCAN-D4": 1.88, "B2GP-PLYP-D3(BJ)": 1.64, "CCSD(T)": 1.48}, {"member": "e⁻ + TaClBr → TaCl + Br⁻ (X = Br)", "note": "The methods disagree on the spin of TaClBr: the doublet is lower in ωB97M-V, by up to 0.02 eV. The relaxed TaClBr is taken as the quartet in every method. The methods disagree on the spin of TaCl: the quintet is lower in PBE0-D3(BJ) and r²SCAN-D4, by up to 0.22 eV. The relaxed TaCl is taken as the triplet in every method. Its own record has more doubts.", "ωB97M-V": 0.93, "PBE0-D3(BJ)": 1.36, "r²SCAN-D4": 1.47, "B2GP-PLYP-D3(BJ)": 1.28, "CCSD(T)": 1.07}, {"member": "e⁻ + TaCl(NH2) → TaCl + NH2⁻ (X = NH2, amido)", "note": "The methods disagree on the spin of TaCl(NH2): the quartet is lower in PBE0-D3(BJ) and r²SCAN-D4, by up to 0.13 eV. The relaxed TaCl(NH2) is taken as the doublet in every method. The methods disagree on the spin of TaCl: the quintet is lower in PBE0-D3(BJ) and r²SCAN-D4, by up to 0.22 eV. The relaxed TaCl is taken as the triplet in every method. Its own record has more doubts.", "ωB97M-V": 3.92, "PBE0-D3(BJ)": 4.11, "r²SCAN-D4": 4.26, "B2GP-PLYP-D3(BJ)": 4.03, "CCSD(T)": 3.84}, {"member": "e⁻ + TaCl(NMe2) → TaCl + NMe2⁻ (X = NMe2, dimethylamido)", "note": "The methods disagree on the spin of TaCl(NMe2): the quartet is lower in PBE0-D3(BJ) and r²SCAN-D4, by up to 0.08 eV. The relaxed TaCl(NMe2) is taken as the doublet in every method. The methods disagree on the spin of TaCl: the quintet is lower in PBE0-D3(BJ) and r²SCAN-D4, by up to 0.22 eV. The relaxed TaCl is taken as the triplet in every method. Its own record has more doubts.", "ωB97M-V": 3.72, "PBE0-D3(BJ)": 3.9, "r²SCAN-D4": 4.04, "B2GP-PLYP-D3(BJ)": 3.94, "CCSD(T)": 3.78}, {"member": "e⁻ + TaCl(OH) → TaCl + OH⁻ (X = OH, hydroxo)", "note": "The methods disagree on the spin of TaCl(OH): the doublet is lower in ωB97M-V, by up to 0.12 eV. The relaxed TaCl(OH) is taken as the quartet in every method. The methods disagree on the spin of TaCl: the quintet is lower in PBE0-D3(BJ) and r²SCAN-D4, by up to 0.22 eV. The relaxed TaCl is taken as the triplet in every method. Its own record has more doubts.", "ωB97M-V": 3.71, "PBE0-D3(BJ)": 4.13, "r²SCAN-D4": 4.26, "B2GP-PLYP-D3(BJ)": 3.94, "CCSD(T)": 3.78}, {"member": "e⁻ + TaCl(OMe) → TaCl + OCH3⁻ (X = OMe, methoxo)", "note": "The methods disagree on the spin of TaCl(OMe): the quartet is lower in PBE0-D3(BJ) and r²SCAN-D4, by up to 0.14 eV. The relaxed TaCl(OMe) is taken as the doublet in every method. The methods disagree on the spin of TaCl: the quintet is lower in PBE0-D3(BJ) and r²SCAN-D4, by up to 0.22 eV. The relaxed TaCl is taken as the triplet in every method. Its own record has more doubts.", "ωB97M-V": 3.9, "PBE0-D3(BJ)": 3.98, "r²SCAN-D4": 4.17, "B2GP-PLYP-D3(BJ)": 4.08, "CCSD(T)": 3.91}, {"member": "e⁻ + TaCl(OEt) → TaCl + OEt⁻ (X = OEt, ethoxo)", "note": "The methods disagree on the spin of TaCl(OEt): the quartet is lower in PBE0-D3(BJ) and r²SCAN-D4, by up to 0.14 eV. The relaxed TaCl(OEt) is taken as the doublet in every method. The methods disagree on the spin of TaCl: the quintet is lower in PBE0-D3(BJ) and r²SCAN-D4, by up to 0.22 eV. The relaxed TaCl is taken as the triplet in every method. Its own record has more doubts.", "ωB97M-V": 3.81, "PBE0-D3(BJ)": 3.89, "r²SCAN-D4": 4.06, "B2GP-PLYP-D3(BJ)": 3.99, "CCSD(T)": 3.82}], "agreement": {"margin": 0.05, "all methods": {"on_each_member's_sign": {"agree": 11, "disagree": 0}, "on_each_pair's_order": {"agree": 48, "disagree": 3, "too_close_to_tell": 4}}, "PBE0-D3(BJ) against ωB97M-V": {"on_each_member's_sign": {"agree": 11, "disagree": 0}, "on_each_pair's_order": {"agree": 49, "disagree": 2, "too_close_to_tell": 4}, "mean_difference": 0.3, "mean_absolute_difference_as_percent_of_the_mean_size": 10.1, "mean_absolute_difference_in_changes_between_members_as_percent_of_their_mean_size": 14.1}, "r²SCAN-D4 against ωB97M-V": {"on_each_member's_sign": {"agree": 11, "disagree": 0}, "on_each_pair's_order": {"agree": 49, "disagree": 2, "too_close_to_tell": 4}, "mean_difference": 0.432, "mean_absolute_difference_as_percent_of_the_mean_size": 14.5, "mean_absolute_difference_in_changes_between_members_as_percent_of_their_mean_size": 12.2}, "B2GP-PLYP-D3(BJ) against ωB97M-V": {"on_each_member's_sign": {"agree": 11, "disagree": 0}, "on_each_pair's_order": {"agree": 50, "disagree": 0, "too_close_to_tell": 5}, "mean_difference": 0.231, "mean_absolute_difference_as_percent_of_the_mean_size": 7.8, "mean_absolute_difference_in_changes_between_members_as_percent_of_their_mean_size": 6.8}, "CCSD(T) against ωB97M-V": {"on_each_member's_sign": {"agree": 11, "disagree": 0}, "on_each_pair's_order": {"agree": 50, "disagree": 0, "too_close_to_tell": 5}, "mean_difference": 0.0436, "mean_absolute_difference_as_percent_of_the_mean_size": 2.3, "mean_absolute_difference_in_changes_between_members_as_percent_of_their_mean_size": 7.4}}}, {"quantity": "the threshold at 0 K of dissociative ionisation, in eV", "methods_and_checks": ["A threshold is the least energy that an electron has to bring for the parts at rest, with no barrier or resonance calculated, and a negative one means that the step gives out energy. Single points in PySCF, in a triple-zeta basis with diffuse functions (quadruple zeta for CCSD(T)), on ωB97X-D3(BJ) structures, with a shared spin–orbit shift and, unless the value is vertical, zero-point energy. A member may never have been made. Each ion has the lowest form that any start reached. Other isomers weren't searched for, and may lie lower. The check that follows covers only the members that are marked as within it. On 16 measured thresholds of dissociative ionisation (of halomethanes, three hydrides and three carbonyls), ωB97M-V is off by a mean of 0.25 eV (2.1%), which passes the limit of 3% that was set beforehand, as do its trends."], "members": [{"member": "e⁻ + TaHCl → TaCl⁺ + H + 2 e⁻ (X = H)", "note": "The doublet of TaHCl lies too close to its quartet to be sure of its spin.", "ωB97M-V": 10.38, "PBE0-D3(BJ)": 10.28, "r²SCAN-D4": 10.32, "B2GP-PLYP-D3(BJ)": 10.25, "CCSD(T)": 10.34}, {"member": "e⁻ + TaMeCl → TaCl⁺ + CH3 + 2 e⁻ (X = Me)", "note": "The methods disagree on the spin of TaMeCl: the doublet is lower in ωB97M-V, by up to 0.07 eV. The relaxed TaMeCl is taken as the quartet in every method.", "ωB97M-V": 10.49, "PBE0-D3(BJ)": 10.47, "r²SCAN-D4": 10.36, "B2GP-PLYP-D3(BJ)": 10.43, "CCSD(T)": 10.43}, {"member": "e⁻ + TaEtCl → TaCl⁺ + C2H5 + 2 e⁻ (X = Et)", "note": "TaEtCl has 2 further Ta–H contacts at a bonding distance (2.09 Å). The methods disagree on the spin of TaEtCl: the quartet is lower in PBE0-D3(BJ), by up to 0.05 eV. The relaxed TaEtCl is taken as the doublet in every method. In the reference determinant of CCSD(T), TaEtCl is a mixture of spins (⟨S²⟩ is 1.05, against 0.75 for a pure doublet), which makes CCSD(T) less sure.", "ωB97M-V": 10.78, "PBE0-D3(BJ)": 10.52, "r²SCAN-D4": 10.5, "B2GP-PLYP-D3(BJ)": 10.69, "CCSD(T)": 10.69}, {"member": "e⁻ + TaFCl → TaCl⁺ + F + 2 e⁻ (X = F)", "note": "The doublet of TaFCl lies too close to its quartet to be sure of its spin.", "ωB97M-V": 14.06, "PBE0-D3(BJ)": 13.99, "r²SCAN-D4": 14.15, "B2GP-PLYP-D3(BJ)": 14.09, "CCSD(T)": 14.12}, {"member": "e⁻ + TaCl2 → TaCl⁺ + Cl + 2 e⁻ (X = Cl)", "note": "The methods disagree on the spin of TaCl2: the doublet is lower in ωB97M-V, by up to 0.03 eV. The relaxed TaCl2 is taken as the quartet in every method.", "ωB97M-V": 12.53, "PBE0-D3(BJ)": 12.54, "r²SCAN-D4": 12.61, "B2GP-PLYP-D3(BJ)": 12.57, "CCSD(T)": 12.56}, {"member": "e⁻ + TaClBr → TaCl⁺ + Br + 2 e⁻ (X = Br)", "note": "The methods disagree on the spin of TaClBr: the doublet is lower in ωB97M-V, by up to 0.02 eV. The relaxed TaClBr is taken as the quartet in every method.", "ωB97M-V": 11.77, "PBE0-D3(BJ)": 11.89, "r²SCAN-D4": 11.96, "B2GP-PLYP-D3(BJ)": 11.94, "CCSD(T)": 11.88}, {"member": "e⁻ + TaCl(NH2) → TaCl⁺ + NH2 + 2 e⁻ (X = NH2, amido)", "note": "The methods disagree on the spin of TaCl(NH2): the quartet is lower in PBE0-D3(BJ) and r²SCAN-D4, by up to 0.13 eV. The relaxed TaCl(NH2) is taken as the doublet in every method. In ωB97M-V, TaCl(NH2) is a mixture of spins (⟨S²⟩ is 0.95, against 0.75 for a pure doublet), and no energy is corrected for that.", "ωB97M-V": 12.2, "PBE0-D3(BJ)": 11.92, "r²SCAN-D4": 11.96, "B2GP-PLYP-D3(BJ)": 12.09, "CCSD(T)": 12.11}, {"member": "e⁻ + TaCl(NMe2) → TaCl⁺ + NMe2 + 2 e⁻ (X = NMe2, dimethylamido)", "note": "The methods disagree on the spin of TaCl(NMe2): the quartet is lower in PBE0-D3(BJ) and r²SCAN-D4, by up to 0.08 eV. The relaxed TaCl(NMe2) is taken as the doublet in every method. In ωB97M-V, TaCl(NMe2) is a mixture of spins (⟨S²⟩ is 0.94, against 0.75 for a pure doublet), and no energy is corrected for that.", "ωB97M-V": 11.79, "PBE0-D3(BJ)": 11.57, "r²SCAN-D4": 11.61, "B2GP-PLYP-D3(BJ)": 11.82, "CCSD(T)": 11.84}, {"member": "e⁻ + TaCl(OH) → TaCl⁺ + OH + 2 e⁻ (X = OH, hydroxo)", "note": "The methods disagree on the spin of TaCl(OH): the doublet is lower in ωB97M-V, by up to 0.12 eV. The relaxed TaCl(OH) is taken as the quartet in every method.", "ωB97M-V": 13.03, "PBE0-D3(BJ)": 12.98, "r²SCAN-D4": 13.04, "B2GP-PLYP-D3(BJ)": 13.1, "CCSD(T)": 13.11}, {"member": "e⁻ + TaCl(OMe) → TaCl⁺ + OCH3 + 2 e⁻ (X = OMe, methoxo)", "note": "The methods disagree on the spin of TaCl(OMe): the quartet is lower in PBE0-D3(BJ) and r²SCAN-D4, by up to 0.14 eV. The relaxed TaCl(OMe) is taken as the doublet in every method. In ωB97M-V, TaCl(OMe) is a mixture of spins (⟨S²⟩ is 0.96, against 0.75 for a pure doublet), and no energy is corrected for that.", "ωB97M-V": 12.97, "PBE0-D3(BJ)": 12.62, "r²SCAN-D4": 12.72, "B2GP-PLYP-D3(BJ)": 13.0, "CCSD(T)": 13.0}, {"member": "e⁻ + TaCl(OEt) → TaCl⁺ + OEt + 2 e⁻ (X = OEt, ethoxo)", "note": "The methods disagree on the spin of TaCl(OEt): the quartet is lower in PBE0-D3(BJ) and r²SCAN-D4, by up to 0.14 eV. The relaxed TaCl(OEt) is taken as the doublet in every method. In ωB97M-V, TaCl(OEt) is a mixture of spins (⟨S²⟩ is 0.96, against 0.75 for a pure doublet), and no energy is corrected for that. Its own record has more doubts.", "ωB97M-V": 12.97, "PBE0-D3(BJ)": 12.62, "r²SCAN-D4": 12.72, "B2GP-PLYP-D3(BJ)": 13.02, "CCSD(T)": 13.03}], "agreement": {"margin": 0.05, "all methods": {"on_each_member's_sign": {"agree": 11, "disagree": 0}, "on_each_pair's_order": {"agree": 50, "disagree": 0, "too_close_to_tell": 5}}, "PBE0-D3(BJ) against ωB97M-V": {"on_each_member's_sign": {"agree": 11, "disagree": 0}, "on_each_pair's_order": {"agree": 51, "disagree": 0, "too_close_to_tell": 4}, "mean_difference": -0.143, "mean_absolute_difference_as_percent_of_the_mean_size": 1.4, "mean_absolute_difference_in_changes_between_members_as_percent_of_their_mean_size": 13.4}, "r²SCAN-D4 against ωB97M-V": {"on_each_member's_sign": {"agree": 11, "disagree": 0}, "on_each_pair's_order": {"agree": 51, "disagree": 0, "too_close_to_tell": 4}, "mean_difference": -0.0927, "mean_absolute_difference_as_percent_of_the_mean_size": 1.3, "mean_absolute_difference_in_changes_between_members_as_percent_of_their_mean_size": 13.9}, "B2GP-PLYP-D3(BJ) against ωB97M-V": {"on_each_member's_sign": {"agree": 11, "disagree": 0}, "on_each_pair's_order": {"agree": 53, "disagree": 0, "too_close_to_tell": 2}, "mean_difference": 0.00273, "mean_absolute_difference_as_percent_of_the_mean_size": 0.6, "mean_absolute_difference_in_changes_between_members_as_percent_of_their_mean_size": 7.4}, "CCSD(T) against ωB97M-V": {"on_each_member's_sign": {"agree": 11, "disagree": 0}, "on_each_pair's_order": {"agree": 53, "disagree": 0, "too_close_to_tell": 2}, "mean_difference": 0.0127, "mean_absolute_difference_as_percent_of_the_mean_size": 0.5, "mean_absolute_difference_in_changes_between_members_as_percent_of_their_mean_size": 5.9}}}, {"quantity": "the threshold at 0 K of dissociative attachment, with the electron on what remains, in eV", "methods_and_checks": ["A threshold is the least energy that an electron has to bring for the parts at rest, with no barrier or resonance calculated, and a negative one means that the step gives out energy. Single points in PySCF, in a triple-zeta basis with diffuse functions (quadruple zeta for CCSD(T)), on ωB97X-D3(BJ) structures, with a shared spin–orbit shift and, unless the value is vertical, zero-point energy. A member may never have been made. Each ion has the lowest form that any start reached. Other isomers weren't searched for, and may lie lower. Thresholds of attachment aren't checked against measurements."], "members": [{"member": "e⁻ + TaHCl → TaCl⁻ + H (X = H)", "note": "The spin–orbit shift, which is only rough for a transition metal's ions, is 0.33 eV for this value. The doublet of TaHCl lies too close to its quartet to be sure of its spin.", "ωB97M-V": 1.64, "PBE0-D3(BJ)": 1.79, "r²SCAN-D4": 1.9, "B2GP-PLYP-D3(BJ)": 1.67, "CCSD(T)": 1.64}, {"member": "e⁻ + TaMeCl → TaCl⁻ + CH3 (X = Me)", "note": "The methods disagree on the spin of TaMeCl: the doublet is lower in ωB97M-V, by up to 0.07 eV. The relaxed TaMeCl is taken as the quartet in every method. The spin–orbit shift, which is only rough for a transition metal's ions, is 0.33 eV for this value.", "ωB97M-V": 1.75, "PBE0-D3(BJ)": 1.98, "r²SCAN-D4": 1.93, "B2GP-PLYP-D3(BJ)": 1.85, "CCSD(T)": 1.73}, {"member": "e⁻ + TaEtCl → TaCl⁻ + C2H5 (X = Et)", "note": "TaEtCl has 2 further Ta–H contacts at a bonding distance (2.09 Å). The methods disagree on the spin of TaEtCl: the quartet is lower in PBE0-D3(BJ), by up to 0.05 eV. The relaxed TaEtCl is taken as the doublet in every method. In the reference determinant of CCSD(T), TaEtCl is a mixture of spins (⟨S²⟩ is 1.05, against 0.75 for a pure doublet), which makes CCSD(T) less sure.", "ωB97M-V": 2.05, "PBE0-D3(BJ)": 2.02, "r²SCAN-D4": 2.07, "B2GP-PLYP-D3(BJ)": 2.11, "CCSD(T)": 1.99}, {"member": "e⁻ + TaFCl → TaCl⁻ + F (X = F)", "note": "The spin–orbit shift, which is only rough for a transition metal's ions, is 0.36 eV for this value. The doublet of TaFCl lies too close to its quartet to be sure of its spin.", "ωB97M-V": 5.32, "PBE0-D3(BJ)": 5.49, "r²SCAN-D4": 5.72, "B2GP-PLYP-D3(BJ)": 5.51, "CCSD(T)": 5.42}, {"member": "e⁻ + TaCl2 → TaCl⁻ + Cl (X = Cl)", "note": "The methods disagree on the spin of TaCl2: the doublet is lower in ωB97M-V, by up to 0.03 eV. The relaxed TaCl2 is taken as the quartet in every method. The spin–orbit shift, which is only rough for a transition metal's ions, is 0.40 eV for this value.", "ωB97M-V": 3.79, "PBE0-D3(BJ)": 4.05, "r²SCAN-D4": 4.19, "B2GP-PLYP-D3(BJ)": 3.99, "CCSD(T)": 3.86}, {"member": "e⁻ + TaClBr → TaCl⁻ + Br (X = Br)", "note": "The methods disagree on the spin of TaClBr: the doublet is lower in ωB97M-V, by up to 0.02 eV. The relaxed TaClBr is taken as the quartet in every method. The spin–orbit shift, which is only rough for a transition metal's ions, is 0.50 eV for this value.", "ωB97M-V": 3.03, "PBE0-D3(BJ)": 3.39, "r²SCAN-D4": 3.53, "B2GP-PLYP-D3(BJ)": 3.36, "CCSD(T)": 3.18}, {"member": "e⁻ + TaCl(NH2) → TaCl⁻ + NH2 (X = NH2, amido)", "note": "The methods disagree on the spin of TaCl(NH2): the quartet is lower in PBE0-D3(BJ) and r²SCAN-D4, by up to 0.13 eV. The relaxed TaCl(NH2) is taken as the doublet in every method. In ωB97M-V, TaCl(NH2) is a mixture of spins (⟨S²⟩ is 0.95, against 0.75 for a pure doublet), and no energy is corrected for that.", "ωB97M-V": 3.47, "PBE0-D3(BJ)": 3.43, "r²SCAN-D4": 3.53, "B2GP-PLYP-D3(BJ)": 3.51, "CCSD(T)": 3.41}, {"member": "e⁻ + TaCl(NMe2) → TaCl⁻ + NMe2 (X = NMe2, dimethylamido)", "note": "The methods disagree on the spin of TaCl(NMe2): the quartet is lower in PBE0-D3(BJ) and r²SCAN-D4, by up to 0.08 eV. The relaxed TaCl(NMe2) is taken as the doublet in every method. In ωB97M-V, TaCl(NMe2) is a mixture of spins (⟨S²⟩ is 0.94, against 0.75 for a pure doublet), and no energy is corrected for that.", "ωB97M-V": 3.06, "PBE0-D3(BJ)": 3.08, "r²SCAN-D4": 3.18, "B2GP-PLYP-D3(BJ)": 3.24, "CCSD(T)": 3.14}, {"member": "e⁻ + TaCl(OH) → TaCl⁻ + OH (X = OH, hydroxo)", "note": "The methods disagree on the spin of TaCl(OH): the doublet is lower in ωB97M-V, by up to 0.12 eV. The relaxed TaCl(OH) is taken as the quartet in every method. The spin–orbit shift, which is only rough for a transition metal's ions, is 0.35 eV for this value.", "ωB97M-V": 4.29, "PBE0-D3(BJ)": 4.48, "r²SCAN-D4": 4.61, "B2GP-PLYP-D3(BJ)": 4.52, "CCSD(T)": 4.41}, {"member": "e⁻ + TaCl(OMe) → TaCl⁻ + OCH3 (X = OMe, methoxo)", "note": "The methods disagree on the spin of TaCl(OMe): the quartet is lower in PBE0-D3(BJ) and r²SCAN-D4, by up to 0.14 eV. The relaxed TaCl(OMe) is taken as the doublet in every method. In ωB97M-V, TaCl(OMe) is a mixture of spins (⟨S²⟩ is 0.96, against 0.75 for a pure doublet), and no energy is corrected for that.", "ωB97M-V": 4.23, "PBE0-D3(BJ)": 4.13, "r²SCAN-D4": 4.3, "B2GP-PLYP-D3(BJ)": 4.42, "CCSD(T)": 4.31}, {"member": "e⁻ + TaCl(OEt) → TaCl⁻ + OEt (X = OEt, ethoxo)", "note": "The methods disagree on the spin of TaCl(OEt): the quartet is lower in PBE0-D3(BJ) and r²SCAN-D4, by up to 0.14 eV. The relaxed TaCl(OEt) is taken as the doublet in every method. In ωB97M-V, TaCl(OEt) is a mixture of spins (⟨S²⟩ is 0.96, against 0.75 for a pure doublet), and no energy is corrected for that. Its own record has more doubts.", "ωB97M-V": 4.23, "PBE0-D3(BJ)": 4.13, "r²SCAN-D4": 4.29, "B2GP-PLYP-D3(BJ)": 4.44, "CCSD(T)": 4.33}], "agreement": {"margin": 0.05, "all methods": {"on_each_member's_sign": {"agree": 11, "disagree": 0}, "on_each_pair's_order": {"agree": 50, "disagree": 0, "too_close_to_tell": 5}}, "PBE0-D3(BJ) against ωB97M-V": {"on_each_member's_sign": {"agree": 11, "disagree": 0}, "on_each_pair's_order": {"agree": 51, "disagree": 0, "too_close_to_tell": 4}, "mean_difference": 0.101, "mean_absolute_difference_as_percent_of_the_mean_size": 4.5, "mean_absolute_difference_in_changes_between_members_as_percent_of_their_mean_size": 13.4}, "r²SCAN-D4 against ωB97M-V": {"on_each_member's_sign": {"agree": 11, "disagree": 0}, "on_each_pair's_order": {"agree": 51, "disagree": 0, "too_close_to_tell": 4}, "mean_difference": 0.217, "mean_absolute_difference_as_percent_of_the_mean_size": 6.5, "mean_absolute_difference_in_changes_between_members_as_percent_of_their_mean_size": 14.2}, "B2GP-PLYP-D3(BJ) against ωB97M-V": {"on_each_member's_sign": {"agree": 11, "disagree": 0}, "on_each_pair's_order": {"agree": 53, "disagree": 0, "too_close_to_tell": 2}, "mean_difference": 0.16, "mean_absolute_difference_as_percent_of_the_mean_size": 4.8, "mean_absolute_difference_in_changes_between_members_as_percent_of_their_mean_size": 7.6}, "CCSD(T) against ωB97M-V": {"on_each_member's_sign": {"agree": 11, "disagree": 0}, "on_each_pair's_order": {"agree": 53, "disagree": 0, "too_close_to_tell": 2}, "mean_difference": 0.0509, "mean_absolute_difference_as_percent_of_the_mean_size": 2.3, "mean_absolute_difference_in_changes_between_members_as_percent_of_their_mean_size": 6.1}}}]}